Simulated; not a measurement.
{"material": "amorphous Al₀.₅Sc₀.₅O₀.₉₁N₀.₃₉ on 4H-SiC", "family": "amorphous insulators on GaN and silicon carbide", "design": {"channel": "4H-SiC", "host": "Al", "guest": "Sc", "share": 0.5, "nitrogen": 0.3}, "what": "one cell of amorphous Al₀.₅Sc₀.₅O₀.₉₁N₀.₃₉", "formula": "Al26Sc26N20O48", "method": "Quenched from the melt with the learned potential PET-MAD, which also gave the vibrations, and relaxed with its cell in r²SCAN (our DFT code). The gap with vibrations is from one snapshot, so its difference from the gap at rest is noisy. A gap is at Γ. It passes over one filled level for every 20 anions, and up to as many empty ones that are spread over fewer than ten atoms. The optical permittivity is from r²SCAN in VASP.", "check_against_measurements": {"summary": "Barriers for holes were compared with 18 photoemission values from three groups, mostly of simple oxides on GaN. A change of insulator within one group's values was 0.63 eV off, against 1.03 eV for predicting no change, but among the metal oxides alone it was hardly better than predicting no change. Barriers for electrons failed the same check (1.6 eV off, no better than no change), and oxynitrides, the interface's own dipole and the other properties are unchecked.", "properties": {"barrier for holes": {"bar": "missed, with an error in a change of 0.63 eV, where 0.5 was allowed and predicting no change gives 1.03", "least_change_taken_as_resolved": "0.65 eV"}}, "failed": {"barrier for electrons": "an error in a change of 1.63 eV, against a bar of 0.50 and 1.60 for predicting no change"}}, "known_limit": "Against 12 measured cases on GaN and SiC, ten of this method's conduction edges were within about 0.8 eV, as often high as low. MgO's was about 3 eV too low, and that of an oxide of Al and Ti 1.5 eV too high. So a change in the barrier for electrons between insulators was no better than predicting none.", "caveats": ["By our own rule, a cell is partly crystallised if its cations' strongest Bragg peak is over half a perfect crystal's. Glassy ones have 0.15 to 0.4 of it, and some lie between.", "The hybrid's gaps of these glasses can miss those of real films by about 2 eV either way. Silica's is 9.9 eV against a measured 8.9 (Afanas'ev and Stesmans, 2000), and MgO's barriers on GaN are 2.3 eV for holes and 0.1 for electrons, against a measured 1.2 and 2.8 (Supardan and colleagues, 2019)."], "quench_ps": 13.8, "partly_crystallised": false, "gap_ev": {"r2scan": 3.175, "hse06": 4.061, "dielectric_dependent_pbe0": 4.885, "dielectric_dependent_pbe0_with_vibrations": 4.89}, "cations": {"Al": {"anions_around": 4.115, "median_bond_angstrom": 1.831}, "Sc": {"anions_around": 5.577, "median_bond_angstrom": 2.141}}, "largest_force_left_ev_angstrom": 0.052, "structure_from_learned_potential": {"lattice_angstrom": [[11.51, 0.0, 0.0], [0.0, 11.51, 0.0], [0.0, 0.0, 11.51]], "sites_fractional": [["Sc", 0.4462, 0.3383, 0.205], ["Al", 0.3027, 0.807, 0.1572], ["Sc", 0.6881, 0.2686, 0.7904], ["Al", 0.5824, 0.4131, 0.9588], ["Sc", 0.2038, 0.302, 0.4404], ["O", 0.5744, 0.9039, 0.4155], ["O", 0.0606, 0.5818, 0.2269], ["O", 0.118, 0.3369, 0.7419], ["O", 0.7639, 0.0672, 0.4995], ["Sc", 0.2596, 0.2089, 0.7216], ["N", 0.4994, 0.4192, 0.5106], ["Al", 0.6081, 0.4863, 0.4014], ["O", 0.6008, 0.3684, 0.2933], ["N", 0.6433, 0.1173, 0.709], ["Sc", 0.9543, 0.2776, 0.6875], ["Al", 0.4685, 0.9902, 0.4909], ["O", 0.4047, 0.1115, 0.8257], ["Al", 0.4384, 0.6387, 0.286], ["N", 0.9274, 0.1719, 0.3196], ["Sc", 0.3756, 0.5548, 0.0382], ["N", 0.7301, 0.3148, 0.6014], ["N", 0.0382, 0.3115, 0.5251], ["N", 0.5971, 0.6101, 0.3034], ["Sc", 0.0775, 0.7439, 0.7536], ["O", 0.4928, 0.6782, 0.7387], ["N", 0.9222, 0.9241, 0.0675], ["Sc", 0.1003, 0.9509, 0.1419], ["O", 0.0482, 0.1141, 0.1106], ["Sc", 0.6498, 0.047, 0.3427], ["N", 0.2226, 0.4776, 0.4442], ["O", 0.0886, 0.5667, 0.7712], ["O", 0.5868, 0.9464, 0.0333], ["Sc", 0.7016, 0.8702, 0.9319], ["O", 0.8538, 0.6511, 0.1684], ["O", 0.7446, 0.7134, 0.992], ["O", 0.3729, 0.5098, 0.2226], ["N", 0.4119, 0.1867, 0.107], ["O", 0.2495, 0.7329, 0.2914], ["Al", 0.8863, 0.6578, 0.0147], ["Sc", 0.2747, 0.9189, 0.6958], ["O", 0.9107, 0.5168, 0.9587], ["Sc", 0.6569, 0.6375, 0.1285], ["Sc", 0.192, 0.4412, 0.8842], ["Al", 0.4467, 0.2662, 0.4757], ["Al", 0.9555, 0.7836, 0.5041], ["Sc", 0.6594, 0.7532, 0.3999], ["Al", 0.5467, 0.8144, 0.6788], ["Al", 0.3392, 0.6473, 0.7558], ["Sc", 0.9197, 0.5928, 0.3292], ["O", 0.6735, 0.8065, 0.2104], ["O", 0.199, 0.8273, 0.5625], ["O", 0.0458, 0.6664, 0.447], ["O", 0.7357, 0.6285, 0.7695], ["Al", 0.1118, 0.7218, 0.222], ["O", 0.8463, 0.3188, 0.8471], ["N", 0.6139, 0.9005, 0.7896], ["Al", 0.8444, 0.3808, 0.988], ["Al", 0.5964, 0.5915, 0.8217], ["O", 0.665, 0.7824, 0.5844], ["O", 0.968, 0.7349, 0.9048], ["O", 0.4011, 0.6444, 0.4371], ["N", 0.1103, 0.3241, 0.2838], ["Al", 0.518, 0.0295, 0.7557], ["Al", 0.5427, 0.8712, 0.161], ["O", 0.1628, 0.0741, 0.3076], ["Al", 0.0291, 0.0121, 0.6619], ["Al", 0.8182, 0.4298, 0.5271], ["N", 0.9175, 0.7207, 0.6496], ["O", 0.5571, 0.58, 0.9726], ["O", 0.1675, 0.7742, 0.0888], ["O", 0.6962, 0.16, 0.194], ["Sc", 0.9085, 0.5685, 0.7816], ["O", 0.3263, 0.5522, 0.871], ["Sc", 0.3457, 0.0811, 0.2514], ["O", 0.0546, 0.9196, 0.7911], ["Al", 0.6149, 0.4339, 0.627], ["Al", 0.7631, 0.6718, 0.6234], ["N", 0.8547, 0.4257, 0.3664], ["Sc", 0.8557, 0.8361, 0.2116], ["Sc", 0.5685, 0.1135, 0.0824], ["O", 0.2832, 0.9554, 0.1475], ["O", 0.2932, 0.2985, 0.8754], ["Al", 0.0741, 0.1799, 0.2435], ["O", 0.214, 0.4763, 0.0544], ["Al", 0.9543, 0.8939, 0.9125], ["Al", 0.4104, 0.2342, 0.9491], ["O", 0.58, 0.2446, 0.9407], ["Al", 0.6694, 0.1725, 0.5616], ["N", 0.9853, 0.9467, 0.5108], ["Al", 0.9739, 0.3162, 0.379], ["O", 0.2886, 0.5791, 0.6289], ["O", 0.363, 0.2594, 0.342], ["N", 0.5943, 0.4327, 0.79], ["O", 0.3278, 0.2648, 0.5762], ["Sc", 0.8727, 0.1031, 0.1481], ["O", 0.2553, 0.7703, 0.7857], ["O", 0.838, 0.7461, 0.3976], ["Sc", 0.1896, 0.4686, 0.2335], ["O", 0.8148, 0.9817, 0.2941], ["O", 0.8737, 0.2805, 0.0975], ["O", 0.9158, 0.1087, 0.6933], ["N", 0.4429, 0.9335, 0.6382], ["Sc", 0.2234, 0.6836, 0.4638], ["O", 0.4489, 0.3962, 0.0319], ["N", 0.7026, 0.5453, 0.5334], ["Al", 0.3668, 0.5099, 0.5113], ["O", 0.92, 0.4645, 0.6419], ["O", 0.8298, 0.9491, 0.8482], ["Al", 0.8929, 0.0448, 0.4172], ["O", 0.0289, 0.8406, 0.2656], ["Sc", 0.758, 0.3278, 0.2245], ["O", 0.5137, 0.0081, 0.2286], ["Sc", 0.7614, 0.9849, 0.6941], ["O", 0.7074, 0.4275, 0.0578], ["Sc", 0.1725, 0.9843, 0.466], ["Sc", 0.1047, 0.4697, 0.607], ["N", 0.1802, 0.0628, 0.6361], ["O", 0.3403, 0.9934, 0.4115], ["N", 0.4452, 0.7401, 0.151], ["N", 0.5423, 0.1399, 0.4688]]}, "structure_after_r2scan": {"lattice_angstrom": [[11.668, -0.152, 0.091], [-0.152, 11.554, -0.088], [0.091, -0.088, 11.262]], "sites_fractional": [["Sc", 0.4451, 0.344, 0.2066], ["Al", 0.2962, 0.8118, 0.1689], ["Sc", 0.684, 0.2713, 0.7864], ["Al", 0.5813, 0.4136, 0.9597], ["Sc", 0.2043, 0.2912, 0.433], ["O", 0.5741, 0.9029, 0.4167], ["O", 0.0546, 0.5842, 0.2223], ["O", 0.1179, 0.3313, 0.7473], ["O", 0.7614, 0.0711, 0.4983], ["Sc", 0.257, 0.2088, 0.7258], ["N", 0.4948, 0.4244, 0.5108], ["Al", 0.6048, 0.4904, 0.4008], ["O", 0.6016, 0.3728, 0.2901], ["N", 0.6405, 0.1167, 0.7094], ["Sc", 0.9578, 0.2718, 0.691], ["Al", 0.4658, 0.9856, 0.4916], ["O", 0.3995, 0.1085, 0.8279], ["Al", 0.4402, 0.6432, 0.2858], ["N", 0.9338, 0.1678, 0.3197], ["Sc", 0.3765, 0.5572, 0.0409], ["N", 0.7172, 0.3176, 0.596], ["N", 0.0427, 0.3035, 0.5247], ["N", 0.595, 0.6131, 0.3025], ["Sc", 0.094, 0.74, 0.7399], ["O", 0.5003, 0.6792, 0.7437], ["N", 0.91, 0.9234, 0.0497], ["Sc", 0.0928, 0.9309, 0.1091], ["O", 0.0571, 0.1001, 0.1188], ["Sc", 0.6495, 0.047, 0.3404], ["N", 0.2178, 0.4803, 0.4466], ["O", 0.0916, 0.5646, 0.7654], ["O", 0.5948, 0.9488, 0.0364], ["Sc", 0.7083, 0.8712, 0.9308], ["O", 0.8478, 0.6487, 0.1661], ["O", 0.7482, 0.7139, 0.9889], ["O", 0.3723, 0.5131, 0.2255], ["N", 0.413, 0.1857, 0.1107], ["O", 0.2454, 0.7472, 0.3063], ["Al", 0.8856, 0.6534, 0.0098], ["Sc", 0.2767, 0.9228, 0.7098], ["O", 0.9069, 0.5135, 0.9528], ["Sc", 0.6617, 0.6362, 0.1275], ["Sc", 0.1952, 0.4417, 0.8857], ["Al", 0.446, 0.2678, 0.4796], ["Al", 0.9576, 0.7884, 0.4964], ["Sc", 0.6609, 0.757, 0.3988], ["Al", 0.5501, 0.8162, 0.683], ["Al", 0.3475, 0.6518, 0.7609], ["Sc", 0.9147, 0.5912, 0.3237], ["O", 0.6712, 0.807, 0.2089], ["O", 0.1852, 0.8196, 0.5835], ["O", 0.0518, 0.694, 0.4137], ["O", 0.7408, 0.6312, 0.768], ["Al", 0.1039, 0.728, 0.2504], ["O", 0.8421, 0.3101, 0.8432], ["N", 0.6098, 0.9075, 0.7966], ["Al", 0.843, 0.3774, 0.9839], ["Al", 0.6031, 0.5943, 0.8244], ["O", 0.676, 0.7914, 0.5895], ["O", 0.971, 0.7263, 0.8988], ["O", 0.3996, 0.6483, 0.4378], ["N", 0.1099, 0.3263, 0.2768], ["Al", 0.516, 0.0294, 0.7602], ["Al", 0.5422, 0.8715, 0.1617], ["O", 0.1793, 0.113, 0.3453], ["Al", 0.0284, 0.0082, 0.6657], ["Al", 0.8126, 0.429, 0.5267], ["N", 0.9276, 0.7079, 0.6362], ["O", 0.5608, 0.5803, 0.9788], ["O", 0.1659, 0.7657, 0.1013], ["O", 0.6985, 0.1593, 0.1952], ["Sc", 0.9137, 0.5713, 0.7731], ["O", 0.3312, 0.5512, 0.871], ["Sc", 0.347, 0.0834, 0.2569], ["O", 0.0615, 0.9139, 0.7915], ["Al", 0.6104, 0.4374, 0.6265], ["Al", 0.7685, 0.675, 0.6201], ["N", 0.8585, 0.4209, 0.3655], ["Sc", 0.8512, 0.8379, 0.2048], ["Sc", 0.5683, 0.1142, 0.0824], ["O", 0.268, 0.9593, 0.1587], ["O", 0.2935, 0.2985, 0.8801], ["Al", 0.082, 0.1749, 0.2489], ["O", 0.2168, 0.4792, 0.0556], ["Al", 0.9488, 0.8795, 0.8955], ["Al", 0.4085, 0.2347, 0.9519], ["O", 0.576, 0.2461, 0.94], ["Al", 0.6629, 0.1727, 0.5605], ["N", 0.9837, 0.9492, 0.5105], ["Al", 0.9764, 0.3154, 0.3768], ["O", 0.2937, 0.5868, 0.6317], ["O", 0.3679, 0.2628, 0.3439], ["N", 0.5953, 0.436, 0.7916], ["O", 0.3237, 0.2676, 0.5773], ["Sc", 0.8796, 0.1048, 0.148], ["O", 0.264, 0.7717, 0.7967], ["O", 0.8375, 0.7475, 0.3937], ["Sc", 0.1842, 0.476, 0.2364], ["O", 0.812, 0.9813, 0.2925], ["O", 0.8748, 0.2787, 0.0941], ["O", 0.9178, 0.1041, 0.6974], ["N", 0.4424, 0.9279, 0.6419], ["Sc", 0.2268, 0.6848, 0.472], ["O", 0.447, 0.3968, 0.0311], ["N", 0.703, 0.5472, 0.5312], ["Al", 0.3636, 0.5126, 0.5106], ["O", 0.9192, 0.4538, 0.6392], ["O", 0.8326, 0.9155, 0.815], ["Al", 0.8926, 0.0446, 0.4173], ["O", 0.0215, 0.8553, 0.252], ["Sc", 0.7565, 0.328, 0.2226], ["O", 0.5113, 0.0089, 0.2302], ["Sc", 0.7552, 0.983, 0.6818], ["O", 0.7079, 0.4223, 0.0562], ["Sc", 0.175, 0.9859, 0.4711], ["Sc", 0.1066, 0.4571, 0.6068], ["N", 0.1806, 0.0597, 0.6418], ["O", 0.3389, 0.9803, 0.4136], ["N", 0.4375, 0.7469, 0.1556], ["N", 0.5366, 0.1385, 0.469]]}, "run_times": ["r²SCAN and HSE06 on the channel's crystal in our DFT code (8 atoms): 8 s on 16 vCPUs (Intel Xeon).", "melt, quench and vibrations of the glass with PET-MAD, 6 runs (120 atoms): 1,239 to 2,184 s each on 4 vCPUs (AMD EPYC, Intel Xeon).", "r²SCAN relaxation of the glass in our DFT code, 6 runs (120 atoms): 134 to 387 s each on 16 vCPUs (AMD EPYC).", "levels of the glass in our DFT code, once with HSE06 and twice with dielectric-dependent PBE0, 6 runs (120 atoms): 192 to 407 s each on 16 vCPUs (AMD EPYC).", "melt and quench of the insulator on the channel with PET-MAD, 10 runs (289 atoms): 749 to 1,303 s each on 16 vCPUs (AMD EPYC, Intel Xeon).", "r²SCAN relaxation of the stack in our DFT code, 10 runs (385 atoms): 165 to 836 s each on 16 vCPUs (AMD EPYC, Intel Xeon)."]}